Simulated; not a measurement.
{"formula": "Ti2VSe4", "space_group": "Cm", "property": "orbital make-up of the electronic states", "method": {"name": "r²SCAN, with Löwdin's projections of the states", "program": "our DFT code", "known_error": "In our tests on 61 crystals, our DFT code and VASP agreed within 0.05 eV on a centre and 1 point on a share nine times in ten, but another choice of orbitals often changes a share by 10 to 60% of itself, and typically moves a centre by 0.1 eV, or by 0.3 for an early metal's d and 0.7 for a metal's p."}, "notes": ["Our DFT code projects the states on free atoms' orbitals, made orthogonal by Löwdin's method, and our own script averages over energy, so counts and shares are approximate.", "A shell's centre is the mean energy of the middle 80% of its filled states, over all its element's atoms, and its marks are the means around their 10% and 90% points. Its count includes its share of the bonds, so a formally empty shell has one too.", "Energies are from the valence-band top, and states are counted down to −17 eV. A shell may have gaps between its marks, so its centre is a mean and needn't be a level. Weight in a distant band can pull a mark far out, and the centre too.", "The shares of the highest filled and the lowest empty state are means over any states that are degenerate with them. Those within 0.3 eV can differ, since a flatter band nearby can outweigh that state.", "The rest of the states lies in shells that aren't named, such as most elements' outer s, or in no orbital, as between the atoms. Most metals' empty p shells aren't projected on, so their neighbours' counts and shares take in part of that weight.", "These states are calculated without spin–orbit coupling, which would split Se 4p.", "The remaining notes are on the crystal's structure and ground state.", "r²SCAN can choose the wrong magnetic order, or give one to a crystal that really has none."], "caution": "The crystal's structure or ground state is in some doubt; see the notes after the results.", "structure": {"cell": {"a": 13.542, "b": 3.634, "c": 6.432, "beta": 117.19}, "sites": [["Ti", "2a", 0, 0, 0], ["Ti", "2a", 0.2479, 0, 0.287], ["V", "2a", 0.5045, 0, 0.573], ["Se", "2a", 0.135, 0, 0.8359], ["Se", "2a", 0.3688, 0, 0.7449], ["Se", "2a", 0.6159, 0, 0.32], ["Se", "2a", 0.885, 0, 0.2592]], "relaxed_in": "r²SCAN", "starting_structure": "a calculated one from the Materials Project"}, "values": {"filled_shells": {"Ti 3d": {"electrons_per_atom": 2.8, "centre_eV": -2.62, "lower_mark_eV": -6.8, "upper_mark_eV": -0.3}, "V 3d": {"electrons_per_atom": 3.8, "centre_eV": -1.89, "lower_mark_eV": -4.7, "upper_mark_eV": -0.6}, "Se 4p": {"electrons_per_atom": 4.6, "centre_eV": -3.94, "lower_mark_eV": -5.7, "upper_mark_eV": -2.3}}, "shares_within_0.3_eV_of_the_valence_band_top_percent": {"Ti 3d": 71, "Se 4p": 14, "V 3d": 12, "the rest": 3}, "shares_within_0.3_eV_of_the_conduction_band_bottom_percent": {"Ti 3d": 79, "V 3d": 10, "Se 4p": 7, "the rest": 3}, "shares_of_the_highest_filled_state_percent": {"Ti 3d": 80, "Se 4p": 12, "V 3d": 6, "the rest": 2}, "shares_of_the_lowest_empty_state_percent": {"Ti 3d": 78, "V 3d": 10, "Se 4p": 8, "the rest": 3}}, "ground_state": {"method": "r²SCAN", "program": "our DFT code", "energy_above_hull_meV_per_atom": 34, "magnetic_order": "antiferromagnetic"}, "notes_on_the_results": {"notes": ["The remaining notes are on the crystal's structure and ground state.", "The crystal lies 34 meV per atom above another structure of this formula, one from the Materials Project in space group C2/m.", "In its magnetic order, a distortion strains the crystal by up to 0.4% and shifts atoms by up to 0.02 Å, which is averaged out in the structure that is given.", "Calculated moments can open a gap as narrow as this crystal's in one that is really a metal, as r²SCAN's do in TaSe₂, though a real gap may also be wider."]}, "run_times": {"this_property": ["Our DFT code, r²SCAN single point with density of states (14 atoms, 180 k-points, 720-point k-mesh for the density of states, spin-polarised): 2.2 min on 16 vCPUs (AMD EPYC)."]}}